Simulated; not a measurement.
{"formula": "Y3PtCu3", "space_group": "Imm2", "property": "optical response and colour of a metal", "method": {"name": "r²SCAN", "program": "dft", "known_error": "In our tests on 21 metals, its reflectance near 633 nm missed the measured one by 4 percentage points in the median, but by 19 to 28 in copper, TiN and AuAl₂, and in an earlier test by 38 in VN."}, "notes": ["The spectrum is that of independent particles, without local fields or spin–orbit coupling. The free electrons' damping isn't calculated, but taken as 0.1 eV. The transitions between bands are smeared by 0.1 eV, and their lifetimes, which would smooth peaks and dips, are left out.", "A reflectance is a flat surface's at normal incidence, and the colour is that of its mirror reflection in daylight. They and ε are means over polarisations. The film is free-standing and has that mean ε, and the sunlight is AM1.5G. The sphere is far smaller than the wavelength, and a value for a range is a mean over photon energy. The dip is the lowest clear local minimum from 390 to 750 nm, and its place is only rough.", "r²SCAN puts the filled d bands of Cu too high, so any transitions from them begin too low, in a true metal by some tenths of an eV.", "The lowest plasmon is taken as the first energy at which ε₁ rises through zero with an ε₂ under 2, or under 5 if that zero is sharp. The strongest peak of energy loss can lie far higher. Over 8 eV ε₁ often grazes zero, so the plasmon can be many eV wide, and another zero could have counted. Its energy hasn't been tested against measurement."], "structure": {"cell": {"a": 3.744, "b": 4.238, "c": 18.324}, "sites": [["Y", "2a", 0, 0, 0], ["Y", "2a", 0, 0, 0.367], ["Y", "2b", 0, 0.5, 0.179], ["Pt", "2b", 0, 0.5, 0.6171], ["Cu", "2a", 0, 0, 0.5353], ["Cu", "2a", 0, 0, 0.8223], ["Cu", "2b", 0, 0.5, 0.7525]], "relaxed_in": "r²SCAN", "starting_structure": "a guess, made by putting other elements into a known structure and scaling its cell"}, "values": {"unscreened_plasma_energy_of_free_electrons_eV": 3.85, "least_unscreened_plasma_energy_over_polarisations_eV": 3.53, "polarisation_of_plasmon_and_onset": "along b", "lowest_plasmon_eV": 12.54, "interband_onset_eV": null, "reflectance_percent": {"450 nm": 45, "550 nm": 51, "633 nm": 65, "650 nm": 66}, "permittivity_at_633_nm": {"ε1": -9.0, "ε2": 11}, "dip_in_reflectance": {"wavelength_nm": 490, "reflectance_percent": 42}, "interband_ε2": {"0.5 eV": 76, "0.75 eV": 50, "1 eV": 46, "1.25 eV": 33, "1.5 eV": 20, "2 eV": 9.9, "3 eV": 10, "5 eV": 5.5}, "plasmonic_quality_−ε1/ε2_at_633_nm": 0.84, "colour_CIELAB": {"L*": 78, "a*": 9, "b*": 9, "C*": 13}, "sunlight_absorbed_by_an_opaque_piece_percent": 37, "daylight_through_a_10_nm_film_percent": 42, "width_of_hyperbolic_range_eV": 0.0, "absorption_of_a_small_sphere_in_water_um2_per_um3": {"400 to 700 nm": 24, "700 to 1350 nm": 4.8}, "mean_interband_ε2_from_800_to_2500_nm": 42}, "ground_state": {"method": "r²SCAN", "program": "dft", "energy_above_hull_meV_per_atom": 80, "magnetic_order": "none"}, "notes_on_the_results": {"notes": ["The free electrons' plasma energy is 3.85 eV (3.6 along a, 4.4 along b and 3.5 along c). The plasmon is given for light polarised along b, where the crystal conducts best. That polarisation's ε₁ first rises through zero at 6.12 eV, but with an ε₂ of 3.6 that is too damped to count as a plasmon. With such a loss a zero counts only if its width is under a fifth of its energy, and this one's width is 1.56 eV. The lowest zero that is sharp, or has little loss, is the plasmon at 12.54 eV.", "Up to 8 eV, the mean ε₂ of the transitions between bands has a local peak of 11 at 2.8 eV. For light polarised along b, the ε₂ of the transitions between bands is already over 1 at 0.3 eV, the lowest energy that is looked at, so no onset is given. A clear window, in which it stays under 1 just above the plasmon, is looked for only where the plasmon lies under 5 eV.", "At 633 nm, by axis, ε is −7.2 + 11i along a, −7.9 + 11i along b and −12 + 10i along c. Depending on the polarisation, it reflects 61% along a, 63% along b and 72% along c, a contrast of 11 points.", "Between 0.5 and 5 eV, a small sphere of it in water absorbs with its most prominent peak at 2.32 eV, where its cross-section for each volume is 30 μm² per μm³ and ε is −3.2 + 6.6i for the polarisation that absorbs most. By 5 eV that cross-section has risen further, to 88. The sphere's plasmon needs ε₁ near −3.5 and a small ε₂.", "From 3.00 eV to 3.38 eV, ε₁ is negative for one polarisation and positive for another, and that is the widest of several such stretches. But to count as hyperbolic it has to be larger in size than ε₂ in both, and no such range is 0.05 eV wide. Within that stretch it comes nearest at 3.20 eV, where ε is 0.66 + 9.4i along a, −3.2 + 8.6i along b and −2.6 + 8.4i along c."]}, "run_times": {"this_property": ["r²SCAN single point with independent-particle optics (7 atoms, 400 k-points, 117 bands, k·p interpolation between the k-points): 1.9 min on 4 vCPUs (AMD EPYC)."]}}